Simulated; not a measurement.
{"material": "amorphous Hf₅₂Sc₂₄Si₁₇Al₇ oxynitride with 50% N", "nominal_atomic_percent": {"Al": 2.83, "Hf": 21.0, "N": 29.81, "O": 29.81, "Sc": 9.69, "Si": 6.87}, "how_its_cells_were_made": "The learned potential PET-MAD-S 1.6 cooled 6 melts of about 102 atoms (starting temperature 4300 to 4500 K) at 94 to 300 K/ps, with its pressure corrected to DFT's, to 45% of their starting temperature, and then to 300 K in a few ps. VASP, in r²SCAN+rVV10 without spin, then relaxed each glass's atoms and volume at 0 K. Springs kept the hot anions from pairing. So fast a quench leaves more disorder than a real glass has, and the composition may really crystallise or unmix.", "cell": "Number 1 of 6. One cell's values scatter about the glass's.", "atoms_in_the_cell": {"Al": 3, "Hf": 22, "N": 31, "O": 31, "Sc": 10, "Si": 7}, "structure": {"method": "A learned potential's quench, last relaxed in r²SCAN+rVV10 by our DFT code.", "cubic_cell_side_angstrom": 10.855, "positions_angstrom": {"Al": [[0.45, 8.46, 7.22], [9.18, 9.01, 3.37], [5.56, 1.85, 9.53]], "Hf": [[6.16, 8.06, 4.24], [4.84, 9.98, 10.77], [6.84, 1.49, 1.58], [9.25, 5.75, 7.98], [3.38, 7.4, 8.53], [9.07, 4.17, 1.89], [7.93, 9.72, 0.23], [5.13, 10.25, 6.87], [5.95, 6.17, 7.05], [9.02, 6.45, 4.9], [3.33, 5.26, 3.84], [3.34, 10.13, 2.79], [8.71, 0.72, 5.14], [3.87, 4.45, 9.38], [0.79, 0.19, 5.65], [8.13, 8.8, 7.02], [5.46, 0.84, 4.29], [1.03, 2.67, 3.71], [1.63, 4.7, 0.94], [1.37, 9.47, 10.53], [3.28, 2.71, 6.64], [3.72, 7.12, 0.85]], "N": [[10.36, 4.35, 6.8], [1.71, 0.76, 3.51], [4.62, 2.86, 8.38], [9.9, 10.55, 6.66], [1.57, 9.02, 2.84], [4.62, 9.87, 4.56], [5.67, 10.81, 8.89], [10.27, 7.5, 3.63], [7.98, 2.72, 5.63], [7.28, 3.33, 2.51], [7.24, 6.38, 3.94], [0.57, 9.7, 8.67], [10.1, 10.53, 3.77], [10.48, 2.03, 5.14], [6.09, 8.18, 6.35], [10.42, 1.48, 9.09], [7.19, 0.02, 6.65], [7.38, 1.99, 8.79], [0.47, 7.68, 10.74], [2.7, 6.02, 2.1], [2.28, 3.87, 5.13], [10.67, 5.21, 9.46], [9.74, 7.48, 6.73], [8.77, 8.71, 1.64], [4.86, 1.45, 6.08], [2.48, 5.91, 10.17], [1.4, 7.03, 7.99], [5.09, 6.07, 8.94], [1.29, 8.99, 5.57], [8.55, 10.1, 8.93], [3.29, 8.65, 10.19]], "O": [[2.02, 1.25, 6.8], [6.5, 3.16, 10.8], [4.43, 8.76, 1.82], [5.47, 6.21, 0.84], [5.52, 4.35, 6.11], [4.99, 1.28, 0.22], [1.81, 6.67, 4.72], [8.44, 0.83, 0.66], [3.75, 6.41, 6.68], [1.46, 2.82, 10.74], [10.52, 2.68, 2.18], [9.1, 3.27, 0.0], [6.37, 8.53, 10.44], [2.28, 4.08, 7.96], [2.4, 3.43, 2.4], [6.35, 10.37, 1.31], [10.82, 5.28, 1.81], [7.66, 7.2, 8.38], [8.06, 8.93, 4.76], [3.99, 3.8, 0.41], [0.33, 10.74, 1.1], [3.59, 9.05, 7.34], [4.44, 7.0, 4.18], [7.29, 0.71, 3.54], [7.84, 5.47, 6.39], [2.96, 10.79, 0.83], [8.32, 5.8, 0.86], [9.43, 4.5, 4.23], [5.02, 4.32, 3.42], [7.74, 4.68, 9.03], [4.44, 1.26, 2.69]], "Sc": [[6.85, 6.58, 10.21], [3.33, 8.05, 5.55], [6.36, 2.7, 6.95], [10.4, 1.65, 0.3], [1.47, 5.33, 6.48], [3.18, 2.01, 1.07], [6.86, 4.34, 4.43], [5.68, 4.41, 1.56], [0.47, 3.31, 8.75], [9.96, 7.08, 1.34]], "Si": [[0.92, 6.49, 9.58], [10.15, 10.81, 8.39], [0.58, 10.52, 2.74], [7.84, 3.27, 9.82], [0.94, 8.02, 4.14], [9.56, 3.41, 5.58], [7.33, 0.33, 8.36]]}}, "density": {"method": "The volume that VASP's r²SCAN+rVV10 gave after the learned potential's quench.", "known_error": "It was 4% from the measured density (root mean square) in 45 oxide glasses and dense films.", "g_per_cm3": 7.25}, "thermal_conductivity": {"method": "Calculated by the harmonic theory of Allen and Feldman, in r²SCAN+rVV10 without spin, by our plane-wave PAW DFT code. That relaxed the cell's atoms again at its volume, to 0.003 eV/Å, and found its force constants by perturbation theory, at 500 eV and Γ. They were interpolated to 4×4×4 wavevectors, with the long-ranged forces of the Born charges. A mode's diffusivity sums its couplings to the others by the heat flux, and we gave that sum's delta function a Gaussian's standard deviation of 1.2 meV, which is four spacings of the lower half of the modes. The modes have Bose–Einstein statistics, and the structure is frozen at every temperature. Anharmonicity, the long free paths of sound waves, any electrons' heat and a film's interfaces are left out.", "known_error": "It usually reads low, and it failed its check on films. For about 55 bulk oxide glasses at room temperature, it gave a median 0.8 of the measured value, and 0.65 to 1.1 for eight in ten. About a quarter of those were measured as diffusivities, which we multiplied by our own heat capacities. For 19 oxide and nitride films the median was 0.8 too, but that range was 0.5 to 1.6, and it predicted the changes between one laboratory's films no better than assuming none. In–Zn and In–Ga–Zn oxides read 0.45 to 0.75, and no oxide of Hf or Zr could be checked. Other temperatures are nearly unchecked, and the cold values can be much lower still, as Si₃N₄'s was at 100 K.", "cautions": ["Some of these results are doubtful; see the notes after them."], "at_300_k_w_per_m_k": 0.756, "along_x_y_and_z_at_300_k_w_per_m_k": [0.727, 0.807, 0.732], "by_temperature_w_per_m_k": {"100 K": 0.338, "150 K": 0.485, "200 K": 0.602, "250 K": 0.69, "300 K": 0.756, "400 K": 0.84, "500 K": 0.888, "600 K": 0.918}, "notes_on_the_results": {"cautions": ["In this cell, some interpolated modes away from Γ are imaginary, and are left out."]}}, "dielectric_response": {"method": "Perturbation theory in r²SCAN+rVV10 by our DFT code, on a shifted 2×2×2 mesh, with the ions' part from the harmonic modes at Γ. One soft mode can dominate that part in a cell.", "known_error": "These weren't themselves checked against measurements. In 356 oxide cells both constants were a median 2% above those of a method in VASP, whose static constant erred by about 25% against measured oxides. That one was 1.6 to 1.8 times too high for five of nine films with much La or Zr, and only 0.4 to 0.6 of the four highest measured constants, those of Nb₂O₅, SrTa₂O₆, LaLuO₃ and a bismuth borate.", "electronic_dielectric_constant": 5.34, "static_dielectric_constant": 27.6, "mean_born_charges_e": {"Al": 2.77, "Hf": 4.74, "N": -3.04, "O": -2.57, "Sc": 3.83, "Si": 3.29}}, "notes_on_the_results": {"remarks": ["1 of the 6 melts showed Bragg peaks at first, and ended amorphous only when cooled again, faster."]}, "run_times": ["r²SCAN+rVV10 relaxation, perturbation theory with a field and Allen–Feldman sums in our DFT code (104 atoms): 762 s on 16 vCPUs (AMD EPYC)."]}